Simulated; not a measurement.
{"formula": "CrBr2", "space_group": "C2/m", "property": "magnetic ground state among collinear orders", "method": {"name": "r²SCAN+U+rVV10 (U = 1 eV on Cr)", "program": "dft", "known_error": "On oxides and halides with a U in our tests, it told rightly whether a magnet has a net moment or is an antiferromagnet in 158 of 184, missed measured ordered moments by 0.3 μB on average, and gave an order to 10 of 11 that really have none."}, "notes": ["The moments are spins alone, and a site's is that within a sphere whose radius is about 0.4 of its atom's shortest bond.", "In our tests on five chlorides and bromides, the gap in r²SCAN with a U was up to 1.5 eV too narrow."], "caution": "Some of these results are doubtful; see the notes after them.", "values": {"magnetic_order": "antiferromagnetic", "kind_of_order_is_decided_in_this_method": true, "net_moment_μB_per_formula_unit": 0.0, "site_moments_μB": {"Cr": [3.56, -3.56], "Br": [0.06, -0.06, 0.02, -0.02]}, "list_of_orders": [{"order": "the ground state's order (spins opposed in half of the Cr–Cr pairs at 3.66 Å, 3/4 at 4.00 Å and half at 6.21 Å)", "energy_meV_per_magnetic_atom": -9.1}, {"order": "spins opposed in half of the Cr–Cr pairs at 3.66 Å, 3/4 at 4.00 Å and all at 6.21 Å", "energy_meV_per_magnetic_atom": -9.1}, {"order": "spins opposed in none of the Cr–Cr pairs at 3.66 Å, all at 4.00 Å and all at 6.21 Å", "energy_meV_per_magnetic_atom": -8.9}, {"order": "spins opposed in none of the Cr–Cr pairs at 3.66 Å, all at 4.00 Å and half at 6.21 Å", "energy_meV_per_magnetic_atom": -8.8}, {"order": "spins opposed in all of the Cr–Cr pairs at 3.66 Å, half at 4.00 Å and all at 6.21 Å", "energy_meV_per_magnetic_atom": -7.9}, {"order": "parallel spins", "energy_meV_per_magnetic_atom": 0}]}, "structure": {"cell": {"a": 7.079, "b": 3.64, "c": 6.236, "beta": 94.62}, "sites": [["Cr", "2a", 0, 0, 0], ["Br", "4i", 0.3511, 0, 0.756]], "relaxed_in": "r²SCAN+U+rVV10 (U = 1 eV on Cr)", "starting_structure": "a calculated one from the Materials Project"}, "ground_state": {"method": "r²SCAN+U+rVV10", "program": "dft", "energy_above_hull_meV_per_atom": 0}, "notes_on_the_results": {"notes": ["By their coarse meshes of k-points, the list's energies can be several meV off.", "The lowest calculated mixture of competing phases rests on the fitted energy of Cr, with which that metal's compounds are usually off by 0.1 eV for each of its atoms, and seldom by over 0.3. Alloys and other metal-rich compounds of Cr are left out in r²SCAN+U+rVV10, and one of them might lower the mixture.", "Spins are opposed in half of the Cr–Cr pairs at 3.64 Å and in 3/4 at 3.98 Å.", "This is the lowest state found from 11 collinear starts. The list's distances and energies, per Cr, are from rougher runs with fewer k-points, on the structure relaxed from parallel spins. With the two compared states relaxed and with the full k-points, this state lies 10.4 meV per Cr below parallel spins. The list leaves out further states, from −8.6 up.", "In its magnetic order, a distortion shifts atoms by up to 0.02 Å, which is averaged out in the structure that is given.", "The electrons with a U may settle in several states, and this is the lowest that a search found in this cell."]}}